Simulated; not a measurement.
{"series": "Loss of a proton from Hf(IV) with 1 × glycinate, at a net charge of q", "what_changes": "the net charge q, by protons", "about": "These values are gathered from the members' own records, and the series may have further members that aren't given here. A pair of members is compared in the methods that have both. The methods disagree on it if two put it in opposite orders, each by more than any stated margin, and it's otherwise too close to tell if one is within that margin. Signs are counted likewise. A percentage is null where the mean size is within the margin. Agreement between methods doesn't show that they're right.", "quantities": [{"quantity": "pKa, with 12 outer waters", "methods_and_checks": ["Single points in def2-TZVPD and SMD water, with any CCSD(T) in a local approximation (DLPNO) and near its basis limit, on B3LYP-D4's structures and vibrations of the lowest forms that a learned potential proposed, at 25 °C. Any CCSD(T) has ωB97M-V's outer waters. All methods share their arrangements, which scatter by about 6 kJ/mol a solute, so small differences between members may be chance. Against 183 pKa values of complexes and oxoacids that were measured, or follow from measured constants, ωB97M-V's values with 12 outer waters were 1.6 powers of ten off on average (26% of their mean size), with a mean error of −0.3. The other methods' average misses were: PBE0-D3(BJ) 2.2, r²SCAN-D4 2.6, CCSD(T) 2.1 (on 81). Between like-charged cases that differ only in the ion or the ligand, the 1548 changes were off by 55% of their measured mean size, and 90% of the 1221 of a power of ten or more had the right sign. Within one oxidation state, the 563 changes were off by 80% of their measured mean size, and 85% of the 362 of a power of ten or more had the right sign. The check of ωB97M-V, whose marks were 2 powers of ten, 50% and 85%, was missed. "], "members": [{"member": "q = +2", "note": "[Hf(C₂H₅NO₂)(OH)₂(H₂O)₃]²⁺ ⇌ [Hf(C₂H₄NO₂)(OH)₂(H₂O)₃]⁺ + H⁺.", "ωB97M-V": 4.5, "PBE0-D3(BJ)": 3.2, "r²SCAN-D4": 3.3, "CCSD(T)": 4.6}, {"member": "q = 0", "note": "[Hf(C₂H₅NO₂)(OH)₄(H₂O)] ⇌ [Hf(C₂H₄NO₂)(OH)₄]⁻ + H₂O + H⁺.", "ωB97M-V": 5.5, "PBE0-D3(BJ)": 4.4, "r²SCAN-D4": 5.5, "CCSD(T)": 5.4}], "agreement": {"margin": 0.5, "all methods": {"on_each_member's_sign": {"agree": 2, "disagree": 0}, "on_each_pair's_order": {"agree": 1, "disagree": 0}}, "PBE0-D3(BJ) against ωB97M-V": {"on_each_member's_sign": {"agree": 2, "disagree": 0}, "on_each_pair's_order": {"agree": 1, "disagree": 0}, "mean_difference": -1.2, "mean_absolute_difference_as_percent_of_the_mean_size": 24.0, "mean_absolute_difference_in_changes_between_members_as_percent_of_their_mean_size": 20.0}, "r²SCAN-D4 against ωB97M-V": {"on_each_member's_sign": {"agree": 2, "disagree": 0}, "on_each_pair's_order": {"agree": 1, "disagree": 0}, "mean_difference": -0.6, "mean_absolute_difference_as_percent_of_the_mean_size": 12.0, "mean_absolute_difference_in_changes_between_members_as_percent_of_their_mean_size": 120.0}, "CCSD(T) against ωB97M-V": {"on_each_member's_sign": {"agree": 2, "disagree": 0}, "on_each_pair's_order": {"agree": 1, "disagree": 0}, "mean_difference": 0.0, "mean_absolute_difference_as_percent_of_the_mean_size": 2.0, "mean_absolute_difference_in_changes_between_members_as_percent_of_their_mean_size": 20.0}}}, {"quantity": "pKa, with no outer waters", "methods_and_checks": ["Single points in def2-TZVPD and SMD water, with any CCSD(T) in a local approximation (DLPNO) and near its basis limit, on B3LYP-D4's structures and vibrations of the lowest forms that a learned potential proposed, at 25 °C. Each species' form was chosen by ωB97M-V, allowing for outer waters, and so needn't be its lowest without them, or in another method. Against 184 pKa values of complexes and oxoacids that were measured, or follow from measured constants, ωB97M-V's values with no outer waters were 3.7 powers of ten off on average (61% of their mean size), with a mean error of −1.6. The other methods' average misses were: PBE0-D3(BJ) 3.7, r²SCAN-D4 3.6, LC-ωPBE-D3(BJ) 3.8, CCSD(T) 4.3 (on 98). Between like-charged cases that differ only in the ion or the ligand, the 1583 changes were off by 91% of their measured mean size, and 87% of the 1256 of a power of ten or more had the right sign. Within one oxidation state, the 564 changes were off by 118% of their measured mean size, and 85% of the 363 of a power of ten or more had the right sign. The check of ωB97M-V, whose marks were 2 powers of ten, 50% and 85%, was missed. "], "members": [{"member": "q = +2", "note": "[Hf(C₂H₅NO₂)(OH)₂(H₂O)₃]²⁺ ⇌ [Hf(C₂H₄NO₂)(OH)₂(H₂O)₃]⁺ + H⁺.", "ωB97M-V": -0.8, "PBE0-D3(BJ)": 1.2, "r²SCAN-D4": 1.3, "LC-ωPBE-D3(BJ)": 1.7, "CCSD(T)": 1.0}, {"member": "q = 0", "note": "[Hf(C₂H₅NO₂)(OH)₄(H₂O)] ⇌ [Hf(C₂H₄NO₂)(OH)₄]⁻ + H₂O + H⁺.", "ωB97M-V": 2.8, "PBE0-D3(BJ)": 5.9, "r²SCAN-D4": 5.9, "LC-ωPBE-D3(BJ)": 5.2, "CCSD(T)": 4.4}], "agreement": {"margin": 0.5, "all methods": {"on_each_member's_sign": {"agree": 1, "disagree": 1}, "on_each_pair's_order": {"agree": 1, "disagree": 0}}, "PBE0-D3(BJ) against ωB97M-V": {"on_each_member's_sign": {"agree": 1, "disagree": 1}, "on_each_pair's_order": {"agree": 1, "disagree": 0}, "mean_difference": 2.55, "mean_absolute_difference_as_percent_of_the_mean_size": 141.7, "mean_absolute_difference_in_changes_between_members_as_percent_of_their_mean_size": 30.6}, "r²SCAN-D4 against ωB97M-V": {"on_each_member's_sign": {"agree": 1, "disagree": 1}, "on_each_pair's_order": {"agree": 1, "disagree": 0}, "mean_difference": 2.6, "mean_absolute_difference_as_percent_of_the_mean_size": 144.4, "mean_absolute_difference_in_changes_between_members_as_percent_of_their_mean_size": 27.8}, "LC-ωPBE-D3(BJ) against ωB97M-V": {"on_each_member's_sign": {"agree": 1, "disagree": 1}, "on_each_pair's_order": {"agree": 1, "disagree": 0}, "mean_difference": 2.45, "mean_absolute_difference_as_percent_of_the_mean_size": 136.1, "mean_absolute_difference_in_changes_between_members_as_percent_of_their_mean_size": 2.8}, "CCSD(T) against ωB97M-V": {"on_each_member's_sign": {"agree": 1, "disagree": 1}, "on_each_pair's_order": {"agree": 1, "disagree": 0}, "mean_difference": 1.7, "mean_absolute_difference_as_percent_of_the_mean_size": 94.4, "mean_absolute_difference_in_changes_between_members_as_percent_of_their_mean_size": 5.6}}}]}